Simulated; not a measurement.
{"formula": "HgIBr3", "space_group": "C2/m", "property": "electric field gradients and quadrupole couplings", "method": {"name": "r²SCAN+rVV10", "program": "dft", "known_error": "These runs use's own PAW data, which differ from the ground state's."}, "notes": ["The gradients are for atoms at rest. Vzz is the tensor's principal value of largest size. A coupling is the size of eQVzz/h, for the isotope's tabulated quadrupole moment Q (Stone, IAEA, INDC(NDS)-0833, 2021). A site's number counts its element's sites in the structure's order.", "Spin–orbit coupling is left out, which can move the gradients at and beside Hg and I. In our tests it moved some heavy elements' by next to nothing, and Bi's in Bi₂Se₃ by over half.", "We haven't compared a gradient at Hg with measurement, so the known error doesn't cover it.", "The remaining notes are on the crystal's structure and ground state.", "The ground state's two gaps alone don't show whether spin–orbit coupling has inverted the bands."], "caution": "Some of these results are doubtful; see the notes after them.", "values": {"sites": {"Hg": {"Vzz_1e21_V_per_m2": -53.0, "asymmetry": 0.09, "Vzz_axis": "towards a neighbouring Br", "isotope": "201Hg", "quadrupole_coupling_size_MHz": 496, "highest_NQR_line_MHz": 248}, "I": {"Vzz_1e21_V_per_m2": 135, "asymmetry": 0.31, "isotope": "127I", "quadrupole_coupling_size_MHz": 2248, "highest_NQR_line_MHz": 662}, "Br1": {"Vzz_1e21_V_per_m2": 50.8, "asymmetry": 0.15, "isotope": "79Br", "quadrupole_coupling_size_MHz": 379, "highest_NQR_line_MHz": 190}, "Br2": {"Vzz_1e21_V_per_m2": 70.8, "asymmetry": 0.45, "isotope": "79Br", "quadrupole_coupling_size_MHz": 528, "highest_NQR_line_MHz": 273}, "Br3": {"Vzz_1e21_V_per_m2": 44.8, "asymmetry": 0.11, "isotope": "79Br", "quadrupole_coupling_size_MHz": 334, "highest_NQR_line_MHz": 168}}}, "structure": {"cell": {"a": 15.092, "b": 5.179, "c": 12.082, "beta": 126.51}, "sites": [["Hg", "4i", 0.1302, 0, 0.4797], ["I", "4i", 0.3639, 0, 0.9949], ["Br", "4i", 0.07, 0, 0.6963], ["Br", "4i", 0.1505, 0, 0.0819], ["Br", "4i", 0.333, 0, 0.6506]], "relaxed_in": "r²SCAN+rVV10", "starting_structure": "a calculated one from the Alexandria database"}, "ground_state": {"method": "r²SCAN+rVV10", "program": "dft", "energy_above_hull_meV_per_atom": 100, "magnetic_order": "none"}, "notes_on_the_results": {"notes": ["At I, Br1, Br2 and Br3, a coarser mesh of k-points may change the gradient by up to a quarter, or by 0.04 × 10²¹ V/m² where it is small.", "The remaining notes are on the crystal's structure and ground state.", "The crystal's relaxation moved far from the starting structure.", "The ground state's bands, in r²SCAN+rVV10, touch or overlap only slightly, and that functional can close a real gap."]}, "run_times": {"this_property": ["r²SCAN+rVV10 single point with electric field gradients (10 atoms, 1,176 k-points): 68 s on 16 vCPUs (Intel Xeon).", "r²SCAN+rVV10 single point with electric field gradients on a coarser k-mesh as a check (10 atoms, 540 k-points): 1.8 min on 4 vCPUs (Intel Xeon).", "Together these used 25 vCPU-minutes."]}}